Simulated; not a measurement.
{"material": "amorphous Al₀.₅Ga₀.₅O₀.₉₁N₀.₃₉ on monolayer WS₂", "family": "amorphous insulators on monolayer channels", "design": {"channel": "WS2", "host": "Al", "guest": "Ga", "share": 0.5, "nitrogen": 0.3}, "what": "one periodic stack of amorphous Al₀.₅Ga₀.₅O₀.₉₁N₀.₃₉ and monolayer WS₂, with two interfaces", "formula": "Al31Ga31W12H8N26O58S24", "method": "A stack is periodic, with one perfect trigonal prismatic sheet of 12 formula units between the two faces of a film of the insulator. The film was melted and quenched alone by the learned potential PET-MAD, with every mass set to 25 u, and four hydrogens on each face, which extra anions balance (two H₂O in an oxide). Restraints kept it within 21 Å, the anions apart, and each hydrogen on an anion near its face. That potential, with D3's dispersion, laid the sheet on the film and set the stack's height. Then r²SCAN+rVV10 relaxed its atoms for up to about eight steps at Γ, and r²SCAN at one other k-point lined up the sheet and the film's middle by the potentials at their atoms. The insulator's edges are medians over 6 cells of the glass alone, which PET-MAD quenched and r²SCAN relaxed. They are from PBE0 with 1/ε∞ of exact exchange, in one snapshot of PET-MAD's zero-point and 300 K vibrations. The sheet is cut from the 2H crystal, as r²SCAN+rVV10 relaxes that. Its edges are the free sheet's in HSE06, each moved as spin–orbit coupling moves r²SCAN's. The code is our DFT code, but for the crystal, the spin–orbit shifts and the glass's ε∞, which are VASP's.", "check_against_measurements": {"summary": "This method failed its check, against 20 barriers for holes by photoemission on MoS₂ and WS₂ of one or more layers. A change of insulator was 1.31 eV off (root mean square), where 0.5 was allowed and predicting no change gives 1.28. The values were 1.0 eV off, and the worst, one each of TiO₂ and ZnO, 2.5 eV. Three changes of channel on silica were 0.95 eV off, against 0.57. Six conduction edges by internal photoemission were from 0.4 eV too low to 1.4 eV too high. These figures are from before hydrogen was tethered to the anions in the melt. The channel's gap, which the barrier for electrons subtracts, is unchecked, as are the density, the permittivity and the bonds.", "properties": {}}, "caveats": ["The barriers rest on the dipoles of the film's faces, which the potential and the assumed amount of hydrogen set, and the standard errors leave that out. The potential feels no long-range field, and nothing keeps a film unpolarised. So a stack's barriers are for the film's middle, between faces whose own can differ by 2 eV. An insulator that is grown on a sheet may meet it quite differently, and its screening of the sheet's gap isn't included.", "A stack has a gap if r²SCAN gives it over 0.3 eV at its one k-point. The others are averaged in, and the mean is unsound if they are the majority.", "By our own rule, a cell is partly crystallised if its cations' strongest Bragg peak is over half a perfect crystal's. Glassy ones have 0.15 to 0.4 of it, and some lie between.", "The hybrid's gaps of these glasses can miss those of real films by about 2 eV either way. Silica's is 9.9 eV against a measured 8.9 (Afanas'ev and Stesmans, 2000).", "The quick quench leaves defects in some films, such as molecules of water, or silicon with under four anions."], "against_photoemission": "This very pair wasn't compared. In the check's Al₂O₃ on monolayer WS₂, the barrier for holes is 0.32 eV above one group's measured value. Nitrogen moves the valence edge, and this design may miss by another amount.", "this_stack": {"electron_barrier_ev": 0.273, "hole_barrier_ev": 1.916, "r2scan_gap_at_one_k_point_ev": 2.124}, "mean_of_all_stacks": {"electron_barrier_ev": 0.538, "hole_barrier_ev": 1.65, "percent_with_a_gap": 100.0}, "partly_crystallised": false, "strongest_bragg_peak_of_the_cations": 0.193, "closest_pair_across_without_hydrogen": {"atoms": "S–O", "angstrom": 3.08}, "hydrogens_on_no_anion": 0, "oxygens_with_two_or_more_hydrogens": 0, "quench_ps": 14.7, "structure_from_learned_potential": {"lattice_angstrom": [[10.97, 0.0, 0.0], [-5.485, 9.5, 0.0], [0.0, 0.0, 27.211]], "sites_fractional": [["W", 0.183, 0.675, 0.0483], ["S", 0.8506, 0.3435, 0.9904], ["S", 0.8499, 0.3428, 0.1052], ["W", 0.3512, 0.0099, 0.0479], ["S", 0.0168, 0.6754, 0.9909], ["S", 0.0164, 0.6759, 0.1057], ["W", 0.1828, 0.176, 0.0471], ["S", 0.8507, 0.8428, 0.9904], ["S", 0.8495, 0.8427, 0.1052], ["W", 0.3498, 0.5097, 0.0471], ["S", 0.0165, 0.1763, 0.99], ["S", 0.0174, 0.1764, 0.1049], ["W", 0.5187, 0.8432, 0.048], ["S", 0.1827, 0.5094, 0.9904], ["S", 0.1843, 0.5087, 0.1054], ["W", 0.5172, 0.3423, 0.0467], ["S", 0.1831, 0.0091, 0.9906], ["S", 0.1838, 0.0103, 0.1049], ["W", 0.6833, 0.6762, 0.0475], ["S", 0.3493, 0.3426, 0.9895], ["S", 0.3507, 0.3427, 0.1032], ["W", 0.8503, 0.0098, 0.0476], ["S", 0.5169, 0.6764, 0.99], ["S", 0.5166, 0.6755, 0.1047], ["W", 0.6835, 0.1761, 0.0475], ["S", 0.3525, 0.8414, 0.9918], ["S", 0.351, 0.8432, 0.1053], ["W", 0.85, 0.5094, 0.048], ["S", 0.5166, 0.1748, 0.9898], ["S", 0.5172, 0.1774, 0.1049], ["W", 0.0165, 0.8419, 0.048], ["S", 0.6846, 0.5104, 0.9899], ["S", 0.6818, 0.5092, 0.1048], ["W", 0.0168, 0.3429, 0.0478], ["S", 0.6839, 0.0094, 0.99], ["S", 0.6843, 0.0106, 0.1053], ["N", 0.6265, 0.9893, 0.5951], ["Ga", 0.6784, 0.2873, 0.6603], ["O", 0.7841, 0.2422, 0.7725], ["N", 0.2828, 0.0844, 0.8237], ["Ga", 0.4713, 0.1788, 0.4849], ["Al", 0.7758, 0.0079, 0.5466], ["Ga", 0.665, 0.8703, 0.8282], ["O", 0.7443, 0.1305, 0.5118], ["O", 0.5946, 0.5862, 0.3196], ["Ga", 0.3001, 0.1871, 0.2549], ["Al", 0.1307, 0.3299, 0.494], ["N", 0.1882, 0.9826, 0.7143], ["Al", 0.4931, 0.5608, 0.7803], ["Ga", 0.3555, 0.0003, 0.6778], ["O", 0.8986, 0.1654, 0.5889], ["Al", 0.629, 0.7478, 0.2941], ["Ga", 0.4639, 0.9981, 0.4165], ["Al", 0.2242, 0.8327, 0.4941], ["O", 0.0432, 0.33, 0.3605], ["N", 0.6135, 0.1834, 0.4368], ["Al", 0.1539, 0.9093, 0.8483], ["Ga", 0.7731, 0.0723, 0.3301], ["N", 0.1369, 0.3898, 0.5596], ["O", 0.5556, 0.4894, 0.7318], ["Al", 0.9525, 0.5493, 0.4693], ["O", 0.9881, 0.8923, 0.8289], ["O", 0.426, 0.637, 0.5778], ["N", 0.1965, 0.8282, 0.8977], ["Ga", 0.2985, 0.9878, 0.7708], ["Ga", 0.8456, 0.7188, 0.7991], ["Ga", 0.784, 0.6137, 0.3349], ["Al", 0.9587, 0.2821, 0.7447], ["Ga", 0.4582, 0.8191, 0.763], ["Ga", 0.3119, 0.9712, 0.295], ["N", 0.884, 0.8099, 0.3458], ["O", 0.8571, 0.6424, 0.4872], ["O", 0.2772, 0.8811, 0.6272], ["Ga", 0.4036, 0.2221, 0.5977], ["O", 0.915, 0.4133, 0.5132], ["Ga", 0.7273, 0.5954, 0.6962], ["Al", 0.034, 0.8114, 0.6991], ["O", 0.2186, 0.1471, 0.5711], ["O", 0.8008, 0.9405, 0.6614], ["N", 0.8833, 0.9083, 0.5604], ["O", 0.4555, 0.7008, 0.2743], ["O", 0.7238, 0.5187, 0.397], ["O", 0.1234, 0.2283, 0.8356], ["N", 0.3086, 0.0055, 0.4581], ["Ga", 0.4236, 0.3325, 0.6947], ["N", 0.2955, 0.7547, 0.54], ["Al", 0.9528, 0.3711, 0.5752], ["Al", 0.651, 0.0814, 0.7444], ["Al", 0.776, 0.0786, 0.6381], ["Al", 0.9449, 0.8204, 0.5146], ["O", 0.7853, 0.8281, 0.2556], ["Ga", 0.2942, 0.748, 0.8696], ["O", 0.0933, 0.0902, 0.393], ["N", 0.4404, 0.1391, 0.2627], ["O", 0.2665, 0.7869, 0.2841], ["Ga", 0.1206, 0.1127, 0.7152], ["O", 0.9917, 0.3531, 0.6849], ["Al", 0.1638, 0.7467, 0.5888], ["Ga", 0.9724, 0.9451, 0.2973], ["N", 0.1453, 0.4757, 0.2686], ["O", 0.1576, 0.0023, 0.2814], ["Ga", 0.0597, 0.0087, 0.5998], ["O", 0.2117, 0.2157, 0.2037], ["O", 0.8818, 0.4115, 0.4237], ["Al", 0.2751, 0.5732, 0.5378], ["Ga", 0.2725, 0.6379, 0.4256], ["N", 0.6583, 0.6835, 0.82], ["Al", 0.903, 0.9146, 0.4023], ["O", 0.419, 0.5043, 0.2001], ["Ga", 0.9013, 0.385, 0.3559], ["Al", 0.8154, 0.2599, 0.4662], ["N", 0.4484, 0.9806, 0.7378], ["Ga", 0.7046, 0.6156, 0.4485], ["O", 0.4545, 0.8159, 0.4349], ["Al", 0.6015, 0.3318, 0.4059], ["O", 0.0892, 0.1444, 0.6499], ["O", 0.0935, 0.8152, 0.5397], ["O", 0.8226, 0.0073, 0.8547], ["Ga", 0.5048, 0.5588, 0.6146], ["O", 0.1299, 0.6815, 0.4538], ["N", 0.0733, 0.6729, 0.711], ["Al", 0.1504, 0.6136, 0.3094], ["O", 0.2829, 0.2663, 0.7414], ["Al", 0.1779, 0.0741, 0.447], ["Ga", 0.4832, 0.8321, 0.5649], ["O", 0.7133, 0.1447, 0.6846], ["Al", 0.815, 0.8152, 0.6216], ["O", 0.4185, 0.9563, 0.3508], ["Al", 0.5827, 0.7757, 0.4607], ["O", 0.3699, 0.4282, 0.8196], ["Ga", 0.1889, 0.4331, 0.8296], ["O", 0.9761, 0.2388, 0.459], ["O", 0.7352, 0.4647, 0.2874], ["Al", 0.0702, 0.6254, 0.7743], ["N", 0.8551, 0.7708, 0.7307], ["O", 0.008, 0.9268, 0.4617], ["O", 0.3666, 0.4435, 0.3886], ["O", 0.6255, 0.8544, 0.5174], ["O", 0.2413, 0.566, 0.8757], ["O", 0.7835, 0.3298, 0.8704], ["N", 0.4763, 0.2038, 0.6628], ["O", 0.8432, 0.0444, 0.3894], ["Al", 0.4212, 0.8046, 0.3221], ["O", 0.2811, 0.6591, 0.3588], ["N", 0.9643, 0.0998, 0.7515], ["O", 0.7752, 0.31, 0.6016], ["O", 0.9834, 0.565, 0.3322], ["Ga", 0.6412, 0.1534, 0.5637], ["O", 0.2285, 0.2476, 0.4728], ["O", 0.5361, 0.5928, 0.4709], ["O", 0.9874, 0.8397, 0.6377], ["O", 0.186, 0.7922, 0.8038], ["N", 0.5055, 0.1977, 0.5501], ["O", 0.7873, 0.4622, 0.6871], ["O", 0.9556, 0.1101, 0.2948], ["Al", 0.0111, 0.1927, 0.4004], ["N", 0.6638, 0.9216, 0.7584], ["Ga", 0.1859, 0.2952, 0.6063], ["N", 0.3754, 0.3753, 0.6303], ["O", 0.4966, 0.3453, 0.4535], ["O", 0.7412, 0.7981, 0.4338], ["Al", 0.8131, 0.9249, 0.7265], ["Ga", 0.9896, 0.5164, 0.6729], ["Al", 0.3831, 0.4265, 0.4505], ["Al", 0.8619, 0.3913, 0.815], ["Ga", 0.6028, 0.2522, 0.2996], ["N", 0.7491, 0.2287, 0.3257], ["Al", 0.9739, 0.0596, 0.8214], ["Al", 0.4413, 0.4202, 0.3378], ["O", 0.8959, 0.5737, 0.8026], ["O", 0.2952, 0.3261, 0.2954], ["Al", 0.2815, 0.2436, 0.8092], ["O", 0.62, 0.889, 0.3249], ["N", 0.2654, 0.5102, 0.473], ["N", 0.6827, 0.6397, 0.6343], ["O", 0.3973, 0.6354, 0.757], ["Ga", 0.3205, 0.5394, 0.2435], ["N", 0.4771, 0.8517, 0.838], ["O", 0.5126, 0.3058, 0.3498], ["O", 0.0414, 0.5613, 0.605], ["Ga", 0.105, 0.3049, 0.2974], ["N", 0.0467, 0.4399, 0.79], ["H", 0.8237, 0.4738, 0.2769], ["H", 0.7793, 0.849, 0.2216], ["H", 0.1782, 0.1417, 0.1795], ["H", 0.359, 0.4093, 0.1878], ["H", 0.5049, 0.9543, 0.8445], ["H", 0.2344, 0.878, 0.9299], ["H", 0.6372, 0.6386, 0.8541], ["H", 0.8115, 0.3826, 0.9004]]}, "structure_after_r2scan": {"lattice_angstrom": [[10.97, 0.0, 0.0], [-5.485, 9.5, 0.0], [0.0, 0.0, 27.211]], "sites_fractional": [["W", 0.2062, 0.6724, 0.0492], ["S", 0.8737, 0.3401, 0.9913], ["S", 0.873, 0.3392, 0.1067], ["W", 0.3737, 0.0066, 0.049], ["S", 0.0396, 0.672, 0.9915], ["S", 0.0399, 0.6728, 0.107], ["W", 0.2064, 0.1738, 0.0488], ["S", 0.874, 0.8396, 0.9908], ["S", 0.8726, 0.8396, 0.1064], ["W", 0.3739, 0.507, 0.0486], ["S", 0.04, 0.1738, 0.9908], ["S", 0.0385, 0.1725, 0.106], ["W", 0.5412, 0.8399, 0.0488], ["S", 0.2064, 0.5065, 0.9913], ["S", 0.2073, 0.506, 0.1068], ["W", 0.5403, 0.3393, 0.0483], ["S", 0.2058, 0.0076, 0.9921], ["S", 0.2067, 0.0067, 0.1067], ["W", 0.7067, 0.673, 0.0484], ["S", 0.3731, 0.3399, 0.9907], ["S", 0.3744, 0.3398, 0.1055], ["W", 0.8731, 0.0063, 0.0483], ["S", 0.5403, 0.6734, 0.9906], ["S", 0.5409, 0.6736, 0.1061], ["W", 0.7065, 0.1728, 0.0487], ["S", 0.3742, 0.8386, 0.9919], ["S", 0.3741, 0.8398, 0.1066], ["W", 0.8734, 0.5064, 0.0492], ["S", 0.5398, 0.1721, 0.9908], ["S", 0.5403, 0.1734, 0.1064], ["W", 0.0397, 0.839, 0.0491], ["S", 0.7075, 0.5063, 0.9909], ["S", 0.7057, 0.5061, 0.1063], ["W", 0.0401, 0.3402, 0.0489], ["S", 0.7068, 0.0066, 0.9907], ["S", 0.7072, 0.0065, 0.1064], ["N", 0.6215, 0.9895, 0.5948], ["Ga", 0.6738, 0.2879, 0.6602], ["O", 0.7781, 0.2416, 0.7719], ["N", 0.2782, 0.085, 0.8233], ["Ga", 0.4645, 0.1782, 0.4844], ["Al", 0.7702, 0.0077, 0.5463], ["Ga", 0.66, 0.8696, 0.8276], ["O", 0.739, 0.1312, 0.5117], ["O", 0.5898, 0.5876, 0.3189], ["Ga", 0.2921, 0.1893, 0.2558], ["Al", 0.1244, 0.329, 0.4937], ["N", 0.1837, 0.983, 0.714], ["Al", 0.4877, 0.5611, 0.7802], ["Ga", 0.3508, 0.0014, 0.6774], ["O", 0.8937, 0.167, 0.589], ["Al", 0.6228, 0.7488, 0.2935], ["Ga", 0.458, 0.9978, 0.4156], ["Al", 0.218, 0.8317, 0.4932], ["O", 0.037, 0.3296, 0.3596], ["N", 0.6078, 0.1832, 0.4365], ["Al", 0.1512, 0.9115, 0.8494], ["Ga", 0.7668, 0.0731, 0.3299], ["N", 0.1318, 0.3901, 0.5593], ["O", 0.55, 0.4895, 0.7316], ["Al", 0.9465, 0.5488, 0.4689], ["O", 0.9845, 0.8923, 0.829], ["O", 0.4209, 0.6379, 0.5778], ["N", 0.2028, 0.8386, 0.8994], ["Ga", 0.2931, 0.9873, 0.7707], ["Ga", 0.8415, 0.7194, 0.7991], ["Ga", 0.7782, 0.6146, 0.3346], ["Al", 0.9538, 0.282, 0.7446], ["Ga", 0.4526, 0.8191, 0.7631], ["Ga", 0.3062, 0.9723, 0.2936], ["N", 0.8786, 0.8106, 0.3454], ["O", 0.8515, 0.6422, 0.4867], ["O", 0.2738, 0.8836, 0.6262], ["Ga", 0.3995, 0.2243, 0.5974], ["O", 0.9091, 0.4131, 0.5128], ["Ga", 0.7226, 0.5954, 0.6966], ["Al", 0.0296, 0.8112, 0.6989], ["O", 0.2139, 0.147, 0.571], ["O", 0.7965, 0.9405, 0.6612], ["N", 0.8785, 0.909, 0.5604], ["O", 0.4496, 0.7022, 0.2742], ["O", 0.7176, 0.519, 0.3965], ["O", 0.1183, 0.2287, 0.8356], ["N", 0.3021, 0.0047, 0.4572], ["Ga", 0.4182, 0.3326, 0.6945], ["N", 0.29, 0.755, 0.5395], ["Al", 0.9476, 0.3718, 0.5751], ["Al", 0.6455, 0.0807, 0.7439], ["Al", 0.7709, 0.0782, 0.6378], ["Al", 0.9383, 0.8199, 0.5143], ["O", 0.7793, 0.8289, 0.2551], ["Ga", 0.2899, 0.7512, 0.8685], ["O", 0.0874, 0.0898, 0.3922], ["N", 0.4336, 0.142, 0.2619], ["O", 0.2611, 0.7881, 0.2831], ["Ga", 0.1158, 0.1129, 0.7154], ["O", 0.9874, 0.3535, 0.6848], ["Al", 0.1588, 0.7482, 0.5884], ["Ga", 0.9656, 0.9457, 0.2967], ["N", 0.1394, 0.4766, 0.2676], ["O", 0.1508, 0.0029, 0.2807], ["Ga", 0.0556, 0.008, 0.5999], ["O", 0.1991, 0.2244, 0.2076], ["O", 0.8754, 0.4111, 0.4233], ["Al", 0.2696, 0.5733, 0.5378], ["Ga", 0.2671, 0.6355, 0.4247], ["N", 0.6533, 0.6829, 0.8195], ["Al", 0.8953, 0.9138, 0.402], ["O", 0.4188, 0.5058, 0.2019], ["Ga", 0.8958, 0.3853, 0.3555], ["Al", 0.81, 0.2601, 0.4659], ["N", 0.4432, 0.9806, 0.7374], ["Ga", 0.6973, 0.6136, 0.4484], ["O", 0.4489, 0.8147, 0.4341], ["Al", 0.5963, 0.3317, 0.4053], ["O", 0.085, 0.1433, 0.6499], ["O", 0.0875, 0.815, 0.5391], ["O", 0.8177, 0.0076, 0.854], ["Ga", 0.4992, 0.5592, 0.6147], ["O", 0.1237, 0.68, 0.4534], ["N", 0.0708, 0.6742, 0.7113], ["Al", 0.144, 0.6146, 0.3082], ["O", 0.2782, 0.2665, 0.7414], ["Al", 0.1711, 0.0729, 0.4463], ["Ga", 0.4777, 0.833, 0.5646], ["O", 0.7076, 0.1441, 0.684], ["Al", 0.81, 0.8147, 0.6214], ["O", 0.4133, 0.9577, 0.3498], ["Al", 0.5763, 0.7742, 0.4606], ["O", 0.365, 0.4293, 0.8197], ["Ga", 0.1831, 0.4332, 0.8297], ["O", 0.9706, 0.2391, 0.4582], ["O", 0.7294, 0.4655, 0.2866], ["Al", 0.0653, 0.6251, 0.7747], ["N", 0.851, 0.7717, 0.7305], ["O", 0.0004, 0.9267, 0.4613], ["O", 0.3675, 0.453, 0.3891], ["O", 0.62, 0.8553, 0.5169], ["O", 0.2328, 0.5682, 0.8749], ["O", 0.7705, 0.3298, 0.8689], ["N", 0.4717, 0.2052, 0.6625], ["O", 0.8369, 0.0447, 0.3893], ["Al", 0.4152, 0.8053, 0.3216], ["O", 0.274, 0.6599, 0.358], ["N", 0.9593, 0.0998, 0.7515], ["O", 0.7699, 0.3114, 0.6013], ["O", 0.977, 0.5653, 0.3315], ["Ga", 0.6365, 0.1546, 0.5635], ["O", 0.2226, 0.247, 0.4721], ["O", 0.5306, 0.5918, 0.4727], ["O", 0.9827, 0.8383, 0.6373], ["O", 0.1817, 0.7912, 0.805], ["N", 0.501, 0.1993, 0.5496], ["O", 0.783, 0.4628, 0.687], ["O", 0.9481, 0.1102, 0.2946], ["Al", 0.0057, 0.1927, 0.3996], ["N", 0.6586, 0.9206, 0.7577], ["Ga", 0.1792, 0.2948, 0.6064], ["N", 0.3695, 0.3757, 0.6301], ["O", 0.4904, 0.3444, 0.4528], ["O", 0.7332, 0.7955, 0.4329], ["Al", 0.8084, 0.9248, 0.7263], ["Ga", 0.9858, 0.5175, 0.6732], ["Al", 0.3777, 0.4269, 0.4507], ["Al", 0.8552, 0.3908, 0.8143], ["Ga", 0.5968, 0.2546, 0.2988], ["N", 0.7418, 0.2294, 0.3256], ["Al", 0.9698, 0.0596, 0.8215], ["Al", 0.4368, 0.4236, 0.338], ["O", 0.8908, 0.5738, 0.8024], ["O", 0.2897, 0.329, 0.2967], ["Al", 0.2771, 0.2449, 0.8094], ["O", 0.6146, 0.8896, 0.3247], ["N", 0.2588, 0.5092, 0.473], ["N", 0.6768, 0.6396, 0.6347], ["O", 0.3913, 0.635, 0.7569], ["Ga", 0.316, 0.5391, 0.244], ["N", 0.4734, 0.8524, 0.8375], ["O", 0.5068, 0.3074, 0.3494], ["O", 0.0372, 0.5625, 0.6049], ["Ga", 0.0976, 0.3048, 0.2958], ["N", 0.0399, 0.4392, 0.7899], ["H", 0.8174, 0.4754, 0.275], ["H", 0.7735, 0.8426, 0.2204], ["H", 0.1526, 0.1514, 0.1834], ["H", 0.3604, 0.4122, 0.1885], ["H", 0.5026, 0.9555, 0.8443], ["H", 0.2591, 0.9027, 0.9273], ["H", 0.6316, 0.6372, 0.8536], ["H", 0.7899, 0.3915, 0.8964]]}, "definitions": "The barrier for holes is the channel's valence edge less the insulator's, and that for electrons is the insulator's conduction edge less the channel's. By our own rule, the glass's valence edge passes over one filled level for every 20 anions, which in oxides usually puts it 0.2 to 0.7 eV under the highest, and with nitrogen can put it further. Its conduction edge passes over up to as many empty levels that are spread over fewer than ten atoms.", "run_times": ["r²SCAN and HSE06 on the channel in our DFT code, 2 runs (3 to 12 atoms): 22 to 28 s each on 16 vCPUs (AMD EPYC, Intel Xeon).", "melt, quench and vibrations of the glass with PET-MAD, 6 runs (129 atoms): 1,003 to 2,839 s each on 4 vCPUs (AMD EPYC, Intel Xeon).", "r²SCAN relaxation of the glass in our DFT code, 6 runs (129 atoms): 113 to 293 s each on 16 vCPUs (AMD EPYC, Intel Xeon).", "levels of the glass in our DFT code, once with HSE06 and twice with dielectric-dependent PBE0, 6 runs (129 atoms): 234 to 451 s each on 16 vCPUs (AMD EPYC).", "melt and quench of the film with PET-MAD, 16 runs (154 atoms): 1,710 to 3,673 s each on 4 vCPUs (AMD EPYC, Intel Xeon).", "relaxation of the sheet on the film with PET-MAD and D3, 16 runs (190 atoms): 431 to 1,202 s each on 4 vCPUs (AMD EPYC, Intel Xeon).", "r²SCAN+rVV10 relaxation of the stack in our DFT code, 16 runs (190 atoms): 59 to 179 s each on 16 vCPUs (AMD EPYC, Intel Xeon)."]}